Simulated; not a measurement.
{"formula": "Pd4Zn", "space_group": "Fdd2", "property": "optical response and colour of a metal", "method": {"name": "r²SCAN", "program": "dft", "known_error": "In our tests on 21 metals, its reflectance near 633 nm missed the measured one by 4 percentage points in the median, but by 19 to 28 in copper, TiN and AuAl₂, and in an earlier test by 38 in VN."}, "notes": ["The spectrum is that of independent particles, without local fields or spin–orbit coupling. The free electrons' damping isn't calculated, but taken as 0.1 eV. The transitions between bands are smeared by 0.1 eV, and their lifetimes, which would smooth peaks and dips, are left out.", "A reflectance is a flat surface's at normal incidence, and the colour is that of its mirror reflection in daylight. They and ε are means over polarisations. The film is free-standing and has that mean ε, and the sunlight is AM1.5G. The sphere is far smaller than the wavelength, and a value for a range is a mean over photon energy.", "The lowest plasmon is taken as the first energy at which ε₁ rises through zero with an ε₂ under 2, or under 5 if that zero is sharp."], "values": {"unscreened_plasma_energy_of_free_electrons_eV": 2.96, "least_unscreened_plasma_energy_over_polarisations_eV": 2.79, "polarisation_of_plasmon_and_onset": "along c", "lowest_plasmon_eV": null, "interband_onset_eV": null, "reflectance_percent": {"450 nm": 58, "550 nm": 62, "633 nm": 62, "650 nm": 62}, "permittivity_at_633_nm": {"ε1": -6.4, "ε2": 25}, "interband_ε2": {"0.5 eV": 86, "0.75 eV": 63, "1 eV": 48, "1.25 eV": 37, "1.5 eV": 30, "2 eV": 24, "3 eV": 12, "5 eV": 5.6}, "plasmonic_quality_−ε1/ε2_at_633_nm": 0.25, "colour_CIELAB": {"L*": 83, "a*": 0, "b*": 3, "C*": 3}, "sunlight_absorbed_by_an_opaque_piece_percent": 36, "daylight_through_a_10_nm_film_percent": 21, "width_of_hyperbolic_range_eV": 0.0, "absorption_of_a_small_sphere_in_water_um2_per_um3": {"400 to 700 nm": 16, "700 to 1350 nm": 4.3}, "mean_interband_ε2_from_800_to_2500_nm": 50}, "structure": {"cell": {"a": 9.346, "b": 13.235, "c": 4.786}, "sites": [["Pd", "16b", 0.0255, 0.1987, 0], ["Pd", "16b", 0.0324, 0.0979, 0.5121], ["Zn", "8a", 0, 0, 0.034]], "relaxed_in": "r²SCAN", "starting_structure": "a calculated one from the Alexandria database"}, "ground_state": {"method": "r²SCAN", "program": "dft", "energy_above_hull_meV_per_atom": 67, "magnetic_order": "none"}, "notes_on_the_results": {"notes": ["The free electrons' plasma energy is 2.96 eV (2.9 along a, 2.8 along b and 3.2 along c). The plasmon is given for light polarised along c, where the crystal conducts best. That polarisation's ε₁ first rises through zero at 7.62 eV, but with an ε₂ of 2.8 that is too damped to count as a plasmon. With such a loss a zero counts only if its width is under a fifth of its energy, and this one's width is 6.26 eV. That polarisation has no plasmon up to 24 eV.", "For light polarised along c, the ε₂ of the transitions between bands is already over 1 at 0.3 eV, the lowest energy that is looked at, so no onset is given.", "At 633 nm, depending on the polarisation, it reflects 60% along a, 64% along b and 63% along c, a contrast of 4 points.", "The absorption of a small sphere of it in water has no strong, clear peak between 0.5 and 5 eV, but rises to 87 μm² per μm³ by 5 eV. The sphere's plasmon needs ε₁ near −3.5 and a small ε₂.", "From 7.54 eV to 7.62 eV, ε₁ is negative for one polarisation and positive for another. But to count as hyperbolic it has to be larger in size than ε₂ in both, and no such range is 0.05 eV wide. Within that stretch it comes nearest at 7.60 eV, where ε is −0.01 + 2.6i along a, 0.02 + 2.9i along b and −0.02 + 2.8i along c."]}, "run_times": {"this_property": ["r²SCAN single point with independent-particle optics (10 atoms, 480 k-points, 240-point k-mesh for the optics, 172 bands, k·p interpolation between the k-points): 2.6 min on 4 vCPUs (Intel Xeon)."]}}